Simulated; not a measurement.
{"material": "amorphous LaTaO₄ on GaN", "family": "amorphous insulators on GaN and silicon carbide", "design": {"channel": "GaN", "host": "Ta", "guest": "La", "share": 0.5, "nitrogen": 0}, "what": "one periodic stack of amorphous LaTaO₄ and GaN(0001), with two interfaces", "formula": "Ga120La17Ta17H18N120O77", "method": "Quenched from the melt with the learned potential PET-MAD, and partly relaxed in r²SCAN with the channel's inner planes held. The barriers use this stack's line-up, HSE06 edges for the channel, and dielectric-dependent PBE0 edges for the vibrating glass. The channel is two mirrored halves, whose backs are capped with hydrogen and face each other across a gap.", "check_against_measurements": {"summary": "Barriers for holes were compared with 18 photoemission values from three groups, mostly of simple oxides on GaN. A change of insulator within one group's values was 0.63 eV off, against 1.03 eV for predicting no change, but among the metal oxides alone it was hardly better than predicting no change. Barriers for electrons failed the same check (1.6 eV off, no better than no change), and oxynitrides, the interface's own dipole and the other properties are unchecked.", "properties": {"barrier for holes": {"bar": "missed, with an error in a change of 0.63 eV, where 0.5 was allowed and predicting no change gives 1.03", "least_change_taken_as_resolved": "0.65 eV"}}, "failed": {"barrier for electrons": "an error in a change of 1.63 eV, against a bar of 0.50 and 1.60 for predicting no change"}}, "known_limit": "Against 12 measured cases on GaN and SiC, ten of this method's conduction edges were within about 0.8 eV, as often high as low. MgO's was about 3 eV too low, and that of an oxide of Al and Ti 1.5 eV too high. So a change in the barrier for electrons between insulators was no better than predicting none.", "caveats": ["By our own rule, a cell is partly crystallised if its cations' strongest Bragg peak is over half a perfect crystal's. Glassy ones have 0.15 to 0.4 of it, and some lie between.", "The hybrid's gaps of these glasses can miss those of real films by about 2 eV either way. Silica's is 9.9 eV against a measured 8.9 (Afanas'ev and Stesmans, 2000), and MgO's barriers on GaN are 2.3 eV for holes and 0.1 for electrons, against a measured 1.2 and 2.8 (Supardan and colleagues, 2019)."], "against_photoemission": "This very pair wasn't compared. In the check's La₂O₃ on GaN, the barrier for holes is 0.97 eV below one group's measured value. In the check's Ta₂O₅ on GaN, the insulator's conduction edge over the channel's valence edge is 0.78 eV above one group's measured value, and the barrier for holes is 0.44 eV above one group's measured value. This design may miss by another amount.", "quench_ps": 13.8, "partly_crystallised": false, "strongest_bragg_peak_of_the_cations": 0.214, "barriers_ev": {"electrons": 1.302, "holes": 1.341}, "r2scan_gap_at_one_k_point_ev": 2.362, "largest_force_left_ev_angstrom": 0.094, "structure_from_learned_potential": {"lattice_angstrom": [[9.567, 5.524, 0.0], [-9.567, 5.524, 0.0], [0.0, 0.0, 45.935]], "sites_fractional": [["Ga", 0.0007, 0.5041, 0.6096], ["Ga", 0.1681, 0.8411, 0.6104], ["Ga", 0.9978, 0.0014, 0.6096], ["Ga", 0.1711, 0.3303, 0.6129], ["Ga", 0.3311, 0.6641, 0.6123], ["Ga", 0.3348, 0.1667, 0.6086], ["Ga", 0.5025, 0.5017, 0.6116], ["Ga", 0.6646, 0.8338, 0.6078], ["Ga", 0.5001, 0.9983, 0.6103], ["Ga", 0.6612, 0.3309, 0.6069], ["Ga", 0.8342, 0.672, 0.6094], ["Ga", 0.8348, 0.1724, 0.6148], ["N", 0.1672, 0.6704, 0.5976], ["N", 0.3372, 0.0016, 0.5958], ["N", 0.1665, 0.165, 0.5966], ["N", 0.3341, 0.4989, 0.5979], ["N", 0.4954, 0.8307, 0.5967], ["N", 0.4978, 0.3357, 0.5956], ["N", 0.6661, 0.6666, 0.596], ["N", 0.8322, 0.0069, 0.5973], ["N", 0.6688, 0.1651, 0.5969], ["N", 0.8318, 0.5019, 0.5968], ["N", 0.9997, 0.8366, 0.5956], ["N", 0.0032, 0.3354, 0.599], ["Ga", 0.1674, 0.6676, 0.5546], ["Ga", 0.3339, 1.0, 0.5538], ["Ga", 0.1665, 0.1668, 0.5542], ["Ga", 0.3334, 0.4997, 0.5551], ["Ga", 0.4985, 0.8326, 0.5542], ["Ga", 0.4992, 0.3341, 0.5535], ["Ga", 0.6662, 0.6658, 0.5538], ["Ga", 0.8336, 0.002, 0.5545], ["Ga", 0.6676, 0.1653, 0.5543], ["Ga", 0.8336, 0.5009, 0.5539], ["Ga", 0.0003, 0.834, 0.5537], ["Ga", 0.0003, 0.3326, 0.5553], ["N", 0.0, 0.5, 0.5403], ["N", 0.1667, 0.8333, 0.5403], ["N", 0.0, 0.0, 0.5403], ["N", 0.1667, 0.3333, 0.5403], ["N", 0.3333, 0.6667, 0.5403], ["N", 0.3333, 0.1667, 0.5403], ["N", 0.5, 0.5, 0.5403], ["N", 0.6667, 0.8333, 0.5403], ["N", 0.5, 0.0, 0.5403], ["N", 0.6667, 0.3333, 0.5403], ["N", 0.8333, 0.6667, 0.5403], ["N", 0.8333, 0.1667, 0.5403], ["Ga", 0.0, 0.5, 0.4977], ["Ga", 0.1667, 0.8333, 0.4977], ["Ga", 0.0, 0.0, 0.4977], ["Ga", 0.1667, 0.3333, 0.4977], ["Ga", 0.3333, 0.6667, 0.4977], ["Ga", 0.3333, 0.1667, 0.4977], ["Ga", 0.5, 0.5, 0.4977], ["Ga", 0.6667, 0.8333, 0.4977], ["Ga", 0.5, 0.0, 0.4977], ["Ga", 0.6667, 0.3333, 0.4977], ["Ga", 0.8333, 0.6667, 0.4977], ["Ga", 0.8333, 0.1667, 0.4977], ["N", 0.1667, 0.6667, 0.4838], ["N", 0.3333, 1.0, 0.4838], ["N", 0.1667, 0.1667, 0.4838], ["N", 0.3333, 0.5, 0.4838], ["N", 0.5, 0.8333, 0.4838], ["N", 0.5, 0.3333, 0.4838], ["N", 0.6667, 0.6667, 0.4838], ["N", 0.8333, 1.0, 0.4838], ["N", 0.6667, 0.1667, 0.4838], ["N", 0.8333, 0.5, 0.4838], ["N", 0.0, 0.8333, 0.4838], ["N", 1.0, 0.3333, 0.4838], ["Ga", 0.1667, 0.6667, 0.4412], ["Ga", 0.3333, 1.0, 0.4412], ["Ga", 0.1667, 0.1667, 0.4412], ["Ga", 0.3333, 0.5, 0.4412], ["Ga", 0.5, 0.8333, 0.4412], ["Ga", 0.5, 0.3333, 0.4412], ["Ga", 0.6667, 0.6667, 0.4412], ["Ga", 0.8333, 1.0, 0.4412], ["Ga", 0.6667, 0.1667, 0.4412], ["Ga", 0.8333, 0.5, 0.4412], ["Ga", 0.0, 0.8333, 0.4412], ["Ga", 1.0, 0.3333, 0.4412], ["N", 0.0, 0.5, 0.4273], ["N", 0.1667, 0.8333, 0.4273], ["N", 0.0, 0.0, 0.4273], ["N", 0.1667, 0.3333, 0.4273], ["N", 0.3333, 0.6667, 0.4273], ["N", 0.3333, 0.1667, 0.4273], ["N", 0.5, 0.5, 0.4273], ["N", 0.6667, 0.8333, 0.4273], ["N", 0.5, 0.0, 0.4273], ["N", 0.6667, 0.3333, 0.4273], ["N", 0.8333, 0.6667, 0.4273], ["N", 0.8333, 0.1667, 0.4273], ["Ga", 0.0, 0.5, 0.3847], ["Ga", 0.1667, 0.8333, 0.3847], ["Ga", 0.0, 0.0, 0.3847], ["Ga", 0.1667, 0.3333, 0.3847], ["Ga", 0.3333, 0.6667, 0.3847], ["Ga", 0.3333, 0.1667, 0.3847], ["Ga", 0.5, 0.5, 0.3847], ["Ga", 0.6667, 0.8333, 0.3847], ["Ga", 0.5, 0.0, 0.3847], ["Ga", 0.6667, 0.3333, 0.3847], ["Ga", 0.8333, 0.6667, 0.3847], ["Ga", 0.8333, 0.1667, 0.3847], ["N", 0.1667, 0.6667, 0.3707], ["N", 0.3333, 1.0, 0.3707], ["N", 0.1667, 0.1667, 0.3707], ["N", 0.3333, 0.5, 0.3707], ["N", 0.5, 0.8333, 0.3707], ["N", 0.5, 0.3333, 0.3707], ["N", 0.6667, 0.6667, 0.3707], ["N", 0.8333, 1.0, 0.3707], ["N", 0.6667, 0.1667, 0.3707], ["N", 0.8333, 0.5, 0.3707], ["N", 0.0, 0.8333, 0.3707], ["N", 1.0, 0.3333, 0.3707], ["H", 0.3333, 1.0, 0.3485], ["H", 0.1667, 0.1667, 0.3485], ["H", 0.3333, 0.5, 0.3485], ["H", 0.5, 0.8333, 0.3485], ["H", 0.6667, 0.6667, 0.3485], ["H", 0.6667, 0.1667, 0.3485], ["H", 0.8333, 0.5, 0.3485], ["H", 0.0, 0.8333, 0.3485], ["H", 1.0, 0.3333, 0.3485], ["Ga", 0.9973, 0.4965, 0.0009], ["Ga", 0.1658, 0.8363, 0.0037], ["Ga", 0.9962, 0.998, 0.9977], ["Ga", 0.1708, 0.3388, 0.0001], ["Ga", 0.3309, 0.6679, 0.9979], ["Ga", 0.3337, 0.1694, 0.0015], ["Ga", 0.5043, 0.5042, 0.0008], ["Ga", 0.6619, 0.8316, 0.0003], ["Ga", 0.502, 0.9995, 0.0013], ["Ga", 0.6666, 0.3301, 0.9997], ["Ga", 0.8344, 0.6661, 0.9993], ["Ga", 0.8348, 0.1638, 0.0006], ["N", 0.164, 0.6655, 0.0134], ["N", 0.3361, 0.0032, 0.0151], ["N", 0.1647, 0.167, 0.013], ["N", 0.3374, 0.5049, 0.0138], ["N", 0.494, 0.831, 0.0142], ["N", 0.5024, 0.3358, 0.0135], ["N", 0.6691, 0.6671, 0.0142], ["N", 0.8313, 0.9975, 0.014], ["N", 0.6679, 0.1653, 0.0141], ["N", 0.8312, 0.4978, 0.0139], ["N", 0.9978, 0.8345, 0.0143], ["N", 0.0017, 0.3328, 0.0142], ["Ga", 0.1669, 0.6659, 0.0565], ["Ga", 0.3344, 0.0008, 0.0573], ["Ga", 0.1655, 0.1661, 0.056], ["Ga", 0.3341, 0.5011, 0.0563], ["Ga", 0.499, 0.8325, 0.0565], ["Ga", 0.5009, 0.3341, 0.0565], ["Ga", 0.6674, 0.6669, 0.0565], ["Ga", 0.8334, 0.9995, 0.0562], ["Ga", 0.6671, 0.1666, 0.0566], ["Ga", 0.8329, 0.5001, 0.0564], ["Ga", 0.9987, 0.8338, 0.0566], ["Ga", 0.0003, 0.3331, 0.0567], ["N", 0.0, 0.5, 0.0705], ["N", 0.1667, 0.8333, 0.0705], ["N", 0.0, 0.0, 0.0705], ["N", 0.1667, 0.3333, 0.0705], ["N", 0.3333, 0.6667, 0.0705], ["N", 0.3333, 0.1667, 0.0705], ["N", 0.5, 0.5, 0.0705], ["N", 0.6667, 0.8333, 0.0705], ["N", 0.5, 0.0, 0.0705], ["N", 0.6667, 0.3333, 0.0705], ["N", 0.8333, 0.6667, 0.0705], ["N", 0.8333, 0.1667, 0.0705], ["Ga", 0.0, 0.5, 0.1131], ["Ga", 0.1667, 0.8333, 0.1131], ["Ga", 0.0, 0.0, 0.1131], ["Ga", 0.1667, 0.3333, 0.1131], ["Ga", 0.3333, 0.6667, 0.1131], ["Ga", 0.3333, 0.1667, 0.1131], ["Ga", 0.5, 0.5, 0.1131], ["Ga", 0.6667, 0.8333, 0.1131], ["Ga", 0.5, 0.0, 0.1131], ["Ga", 0.6667, 0.3333, 0.1131], ["Ga", 0.8333, 0.6667, 0.1131], ["Ga", 0.8333, 0.1667, 0.1131], ["N", 0.1667, 0.6667, 0.127], ["N", 0.3333, 1.0, 0.127], ["N", 0.1667, 0.1667, 0.127], ["N", 0.3333, 0.5, 0.127], ["N", 0.5, 0.8333, 0.127], ["N", 0.5, 0.3333, 0.127], ["N", 0.6667, 0.6667, 0.127], ["N", 0.8333, 1.0, 0.127], ["N", 0.6667, 0.1667, 0.127], ["N", 0.8333, 0.5, 0.127], ["N", 0.0, 0.8333, 0.127], ["N", 1.0, 0.3333, 0.127], ["Ga", 0.1667, 0.6667, 0.1696], ["Ga", 0.3333, 1.0, 0.1696], ["Ga", 0.1667, 0.1667, 0.1696], ["Ga", 0.3333, 0.5, 0.1696], ["Ga", 0.5, 0.8333, 0.1696], ["Ga", 0.5, 0.3333, 0.1696], ["Ga", 0.6667, 0.6667, 0.1696], ["Ga", 0.8333, 1.0, 0.1696], ["Ga", 0.6667, 0.1667, 0.1696], ["Ga", 0.8333, 0.5, 0.1696], ["Ga", 0.0, 0.8333, 0.1696], ["Ga", 1.0, 0.3333, 0.1696], ["N", 0.0, 0.5, 0.1836], ["N", 0.1667, 0.8333, 0.1836], ["N", 0.0, 0.0, 0.1836], ["N", 0.1667, 0.3333, 0.1836], ["N", 0.3333, 0.6667, 0.1836], ["N", 0.3333, 0.1667, 0.1836], ["N", 0.5, 0.5, 0.1836], ["N", 0.6667, 0.8333, 0.1836], ["N", 0.5, 0.0, 0.1836], ["N", 0.6667, 0.3333, 0.1836], ["N", 0.8333, 0.6667, 0.1836], ["N", 0.8333, 0.1667, 0.1836], ["Ga", 0.0, 0.5, 0.2262], ["Ga", 0.1667, 0.8333, 0.2262], ["Ga", 0.0, 0.0, 0.2262], ["Ga", 0.1667, 0.3333, 0.2262], ["Ga", 0.3333, 0.6667, 0.2262], ["Ga", 0.3333, 0.1667, 0.2262], ["Ga", 0.5, 0.5, 0.2262], ["Ga", 0.6667, 0.8333, 0.2262], ["Ga", 0.5, 0.0, 0.2262], ["Ga", 0.6667, 0.3333, 0.2262], ["Ga", 0.8333, 0.6667, 0.2262], ["Ga", 0.8333, 0.1667, 0.2262], ["N", 0.1667, 0.6667, 0.2401], ["N", 0.3333, 1.0, 0.2401], ["N", 0.1667, 0.1667, 0.2401], ["N", 0.3333, 0.5, 0.2401], ["N", 0.5, 0.8333, 0.2401], ["N", 0.5, 0.3333, 0.2401], ["N", 0.6667, 0.6667, 0.2401], ["N", 0.8333, 1.0, 0.2401], ["N", 0.6667, 0.1667, 0.2401], ["N", 0.8333, 0.5, 0.2401], ["N", 0.0, 0.8333, 0.2401], ["N", 1.0, 0.3333, 0.2401], ["H", 0.3333, 1.0, 0.2623], ["H", 0.1667, 0.1667, 0.2623], ["H", 0.3333, 0.5, 0.2623], ["H", 0.5, 0.8333, 0.2623], ["H", 0.6667, 0.6667, 0.2623], ["H", 0.6667, 0.1667, 0.2623], ["H", 0.8333, 0.5, 0.2623], ["H", 0.0, 0.8333, 0.2623], ["H", 1.0, 0.3333, 0.2623], ["O", 0.1669, 0.4818, 0.7396], ["Ta", 0.5106, 0.8158, 0.7745], ["O", 0.8518, 0.7153, 0.6494], ["Ta", 0.4737, 0.1327, 0.6734], ["O", 0.3942, 0.4983, 0.7041], ["La", 0.1687, 0.4574, 0.6841], ["O", 0.447, 0.6551, 0.9043], ["O", 0.5315, 0.5021, 0.6514], ["O", 0.3605, 0.1239, 0.9073], ["O", 0.1038, 0.5709, 0.7865], ["O", 0.3385, 0.022, 0.6994], ["O", 0.813, 0.6319, 0.7877], ["Ta", 0.6956, 0.4537, 0.8089], ["O", 0.9715, 0.4756, 0.9603], ["O", 0.6102, 0.5079, 0.7355], ["O", 0.0168, 0.6608, 0.7366], ["Ta", 0.3646, 0.5254, 0.9381], ["Ta", 0.8077, 0.3819, 0.6715], ["O", 0.318, 0.3778, 0.9123], ["O", 0.0745, 0.41, 0.8378], ["O", 0.3373, 0.8104, 0.7648], ["O", 0.2501, 0.1941, 0.7418], ["O", 0.599, 0.5398, 0.834], ["O", 0.5512, 0.7978, 0.737], ["O", 0.7653, 0.5058, 0.6901], ["O", 0.9224, 0.3788, 0.7028], ["O", 0.1976, 0.3661, 0.9602], ["O", 0.2245, 0.9406, 0.8496], ["La", 0.884, 0.4037, 0.8674], ["O", 0.4094, 0.633, 0.7895], ["O", 0.9059, 0.1188, 0.7982], ["O", 0.9627, 0.8768, 0.701], ["O", 0.9773, 0.5116, 0.6508], ["O", 0.5917, 0.9687, 0.8022], ["La", 0.3806, 0.4417, 0.7573], ["O", 0.8429, 0.6676, 0.9594], ["O", 0.3482, 0.1653, 0.9609], ["O", 0.1796, 0.8641, 0.9634], ["O", 0.4977, 0.9954, 0.6517], ["O", 0.7704, 0.3633, 0.7823], ["La", 0.6109, 0.2815, 0.7439], ["Ta", 0.8229, 0.8461, 0.6705], ["O", 0.5315, 0.3723, 0.7848], ["O", 0.8479, 0.1825, 0.9603], ["O", 0.9807, 0.998, 0.958], ["O", 0.488, 0.299, 0.6973], ["Ta", 0.5506, 0.6233, 0.8627], ["O", 0.632, 0.579, 0.8937], ["Ta", 0.2276, 0.5463, 0.8165], ["Ta", 0.6898, 0.0412, 0.8828], ["Ta", 0.1774, 0.6572, 0.7458], ["O", 0.7031, 0.8259, 0.7852], ["O", 0.8665, 0.5504, 0.8349], ["Ta", 0.5581, 0.497, 0.6915], ["O", 0.6321, 0.8111, 0.9619], ["O", 0.5056, 0.5084, 0.9583], ["O", 0.6895, 0.1858, 0.9032], ["La", 0.3038, 0.7288, 0.8791], ["O", 0.6801, 0.7022, 0.6966], ["O", 0.3603, 0.5608, 0.8483], ["O", 0.2583, 0.8727, 0.9104], ["O", 0.6435, 0.3046, 0.647], ["La", 0.0994, 0.1976, 0.8323], ["O", 0.6363, 0.2933, 0.8363], ["O", 0.9259, 0.928, 0.8284], ["O", 0.4851, 0.9974, 0.9599], ["O", 0.2513, 0.7218, 0.8285], ["O", 0.4229, 0.0845, 0.7711], ["La", 0.5504, 0.3639, 0.9222], ["O", 0.506, 0.9547, 0.8677], ["La", 0.4942, 0.8021, 0.6844], ["O", 0.0231, 0.2059, 0.7057], ["O", 0.1833, 0.3073, 0.6524], ["La", 0.7653, 0.7922, 0.9315], ["La", 0.9578, 0.3197, 0.7708], ["O", 0.0187, 0.8705, 0.9021], ["Ta", 0.8362, 0.3217, 0.9378], ["O", 0.2502, 0.1391, 0.8068], ["La", 0.1678, 0.1201, 0.6838], ["Ta", 0.3374, 0.0027, 0.9437], ["Ta", 0.8371, 0.1591, 0.7015], ["La", 0.0345, 0.7486, 0.8159], ["O", 0.8424, 0.215, 0.6558], ["O", 0.6588, 0.1969, 0.6951], ["O", 0.0912, 0.895, 0.7707], ["Ta", 0.2479, 0.0724, 0.7701], ["O", 0.1646, 0.8726, 0.649], ["O", 0.2486, 0.705, 0.7067], ["O", 0.6523, 0.8139, 0.8517], ["O", 0.0713, 0.6121, 0.884], ["O", 0.3244, 0.6498, 0.6523], ["O", 0.7906, 0.9866, 0.9053], ["La", 0.8112, 0.7304, 0.7454], ["Ta", 0.778, 0.9492, 0.8175], ["O", 0.3047, 0.6427, 0.9574], ["O", 0.9739, 0.0062, 0.6501], ["La", 0.0197, 0.6748, 0.929], ["O", 0.7578, 0.9691, 0.6936], ["O", 0.1969, 0.3763, 0.7936], ["Ta", 0.1893, 0.994, 0.8855], ["O", 0.6682, 0.3096, 0.9591], ["O", 0.1432, 0.1327, 0.8777], ["O", 0.8012, 0.1104, 0.8495], ["O", 0.9635, 0.3192, 0.9095], ["La", 0.4716, 0.074, 0.8253], ["O", 0.7807, 0.1606, 0.74], ["La", 0.0608, 0.1846, 0.9275], ["O", 0.8068, 0.4543, 0.9124], ["O", 0.3526, 0.1635, 0.6487], ["O", 0.6637, 0.8264, 0.6477], ["La", 0.0571, 0.73, 0.6832]]}, "structure_after_r2scan": {"lattice_angstrom": [[9.567, 5.524, 0.0], [-9.567, 5.524, 0.0], [0.0, 0.0, 45.935]], "sites_fractional": [["Ga", 0.0008, 0.5037, 0.6098], ["Ga", 0.1685, 0.8407, 0.6105], ["Ga", 0.9982, 0.0009, 0.6098], ["Ga", 0.1715, 0.33, 0.6132], ["Ga", 0.3316, 0.6635, 0.6126], ["Ga", 0.3349, 0.1662, 0.6088], ["Ga", 0.5034, 0.5013, 0.612], ["Ga", 0.665, 0.8334, 0.6081], ["Ga", 0.5005, 0.9981, 0.6105], ["Ga", 0.6615, 0.3302, 0.6072], ["Ga", 0.8346, 0.6719, 0.6096], ["Ga", 0.8353, 0.1715, 0.6149], ["N", 0.1675, 0.6699, 0.5976], ["N", 0.3378, 0.0017, 0.5958], ["N", 0.1668, 0.1647, 0.5967], ["N", 0.335, 0.4986, 0.598], ["N", 0.4959, 0.8306, 0.5968], ["N", 0.4983, 0.3353, 0.5957], ["N", 0.6665, 0.6664, 0.596], ["N", 0.8327, 0.0062, 0.5972], ["N", 0.6693, 0.1646, 0.5969], ["N", 0.8318, 0.5015, 0.5969], ["N", 0.0001, 0.8365, 0.5956], ["N", 0.0035, 0.3352, 0.5989], ["Ga", 0.1675, 0.6676, 0.5548], ["Ga", 0.3341, 0.0001, 0.5539], ["Ga", 0.1666, 0.1668, 0.5543], ["Ga", 0.3336, 0.4997, 0.5553], ["Ga", 0.4985, 0.8326, 0.5544], ["Ga", 0.4992, 0.3342, 0.5537], ["Ga", 0.6662, 0.6658, 0.554], ["Ga", 0.8336, 0.002, 0.5546], ["Ga", 0.6676, 0.1652, 0.5545], ["Ga", 0.8336, 0.5009, 0.5541], ["Ga", 0.0003, 0.8341, 0.5539], ["Ga", 0.0004, 0.3326, 0.5555], ["N", 0.0, 0.5, 0.5403], ["N", 0.1667, 0.8333, 0.5403], ["N", 0.0, 0.0, 0.5403], ["N", 0.1667, 0.3333, 0.5403], ["N", 0.3333, 0.6667, 0.5403], ["N", 0.3333, 0.1667, 0.5403], ["N", 0.5, 0.5, 0.5403], ["N", 0.6667, 0.8333, 0.5403], ["N", 0.5, 0.0, 0.5403], ["N", 0.6667, 0.3333, 0.5403], ["N", 0.8333, 0.6667, 0.5403], ["N", 0.8333, 0.1667, 0.5403], ["Ga", 0.0, 0.5, 0.4977], ["Ga", 0.1667, 0.8333, 0.4977], ["Ga", 0.0, 0.0, 0.4977], ["Ga", 0.1667, 0.3333, 0.4977], ["Ga", 0.3333, 0.6667, 0.4977], ["Ga", 0.3333, 0.1667, 0.4977], ["Ga", 0.5, 0.5, 0.4977], ["Ga", 0.6667, 0.8333, 0.4977], ["Ga", 0.5, 0.0, 0.4977], ["Ga", 0.6667, 0.3333, 0.4977], ["Ga", 0.8333, 0.6667, 0.4977], ["Ga", 0.8333, 0.1667, 0.4977], ["N", 0.1667, 0.6667, 0.4838], ["N", 0.3333, 1.0, 0.4838], ["N", 0.1667, 0.1667, 0.4838], ["N", 0.3333, 0.5, 0.4838], ["N", 0.5, 0.8333, 0.4838], ["N", 0.5, 0.3333, 0.4838], ["N", 0.6667, 0.6667, 0.4838], ["N", 0.8333, 1.0, 0.4838], ["N", 0.6667, 0.1667, 0.4838], ["N", 0.8333, 0.5, 0.4838], ["N", 0.0, 0.8333, 0.4838], ["N", 1.0, 0.3333, 0.4838], ["Ga", 0.1667, 0.6667, 0.4412], ["Ga", 0.3333, 1.0, 0.4412], ["Ga", 0.1667, 0.1667, 0.4412], ["Ga", 0.3333, 0.5, 0.4412], ["Ga", 0.5, 0.8333, 0.4412], ["Ga", 0.5, 0.3333, 0.4412], ["Ga", 0.6667, 0.6667, 0.4412], ["Ga", 0.8333, 1.0, 0.4412], ["Ga", 0.6667, 0.1667, 0.4412], ["Ga", 0.8333, 0.5, 0.4412], ["Ga", 0.0, 0.8333, 0.4412], ["Ga", 1.0, 0.3333, 0.4412], ["N", 0.0, 0.5, 0.4273], ["N", 0.1667, 0.8333, 0.4273], ["N", 0.0, 0.0, 0.4273], ["N", 0.1667, 0.3333, 0.4273], ["N", 0.3333, 0.6667, 0.4273], ["N", 0.3333, 0.1667, 0.4273], ["N", 0.5, 0.5, 0.4273], ["N", 0.6667, 0.8333, 0.4273], ["N", 0.5, 0.0, 0.4273], ["N", 0.6667, 0.3333, 0.4273], ["N", 0.8333, 0.6667, 0.4273], ["N", 0.8333, 0.1667, 0.4273], ["Ga", 0.0, 0.5, 0.3847], ["Ga", 0.1667, 0.8333, 0.3847], ["Ga", 0.0, 0.0, 0.3847], ["Ga", 0.1667, 0.3333, 0.3847], ["Ga", 0.3333, 0.6667, 0.3847], ["Ga", 0.3333, 0.1667, 0.3847], ["Ga", 0.5, 0.5, 0.3847], ["Ga", 0.6667, 0.8333, 0.3847], ["Ga", 0.5, 0.0, 0.3847], ["Ga", 0.6667, 0.3333, 0.3847], ["Ga", 0.8333, 0.6667, 0.3847], ["Ga", 0.8333, 0.1667, 0.3847], ["N", 0.1667, 0.6667, 0.3707], ["N", 0.3333, 1.0, 0.3707], ["N", 0.1667, 0.1667, 0.3707], ["N", 0.3333, 0.5, 0.3707], ["N", 0.5, 0.8333, 0.3707], ["N", 0.5, 0.3333, 0.3707], ["N", 0.6667, 0.6667, 0.3707], ["N", 0.8333, 1.0, 0.3707], ["N", 0.6667, 0.1667, 0.3707], ["N", 0.8333, 0.5, 0.3707], ["N", 0.0, 0.8333, 0.3707], ["N", 1.0, 0.3333, 0.3707], ["H", 0.3333, 1.0, 0.3485], ["H", 0.1667, 0.1667, 0.3485], ["H", 0.3333, 0.5, 0.3485], ["H", 0.5, 0.8333, 0.3485], ["H", 0.6667, 0.6667, 0.3485], ["H", 0.6667, 0.1667, 0.3485], ["H", 0.8333, 0.5, 0.3485], ["H", 0.0, 0.8333, 0.3485], ["H", 1.0, 0.3333, 0.3485], ["Ga", 0.9969, 0.4955, 0.0008], ["Ga", 0.1658, 0.8358, 0.0037], ["Ga", 0.9965, 0.9979, 0.9976], ["Ga", 0.1709, 0.3382, 0.9999], ["Ga", 0.3311, 0.6668, 0.998], ["Ga", 0.3334, 0.1683, 0.0013], ["Ga", 0.505, 0.5039, 0.0007], ["Ga", 0.6625, 0.831, 0.9999], ["Ga", 0.5021, 0.9989, 0.0011], ["Ga", 0.6667, 0.3297, 0.9995], ["Ga", 0.8349, 0.6662, 0.9992], ["Ga", 0.8345, 0.1632, 0.0007], ["N", 0.1642, 0.6647, 0.0134], ["N", 0.3364, 0.0027, 0.0151], ["N", 0.1651, 0.1669, 0.013], ["N", 0.3378, 0.5041, 0.0138], ["N", 0.4947, 0.8306, 0.0141], ["N", 0.5022, 0.3351, 0.0134], ["N", 0.6695, 0.6666, 0.0143], ["N", 0.8313, 0.997, 0.014], ["N", 0.6677, 0.165, 0.0142], ["N", 0.8312, 0.4974, 0.0139], ["N", 0.9984, 0.8348, 0.0144], ["N", 0.0021, 0.3324, 0.0142], ["Ga", 0.1668, 0.6658, 0.0563], ["Ga", 0.3345, 0.0009, 0.0572], ["Ga", 0.1655, 0.1662, 0.0559], ["Ga", 0.3341, 0.5009, 0.0562], ["Ga", 0.4991, 0.8325, 0.0563], ["Ga", 0.5008, 0.334, 0.0563], ["Ga", 0.6675, 0.6669, 0.0564], ["Ga", 0.8333, 0.9993, 0.0561], ["Ga", 0.667, 0.1666, 0.0565], ["Ga", 0.8328, 0.5001, 0.0562], ["Ga", 0.9986, 0.8338, 0.0565], ["Ga", 0.0004, 0.3331, 0.0565], ["N", 0.0, 0.5, 0.0705], ["N", 0.1667, 0.8333, 0.0705], ["N", 0.0, 0.0, 0.0705], ["N", 0.1667, 0.3333, 0.0705], ["N", 0.3333, 0.6667, 0.0705], ["N", 0.3333, 0.1667, 0.0705], ["N", 0.5, 0.5, 0.0705], ["N", 0.6667, 0.8333, 0.0705], ["N", 0.5, 0.0, 0.0705], ["N", 0.6667, 0.3333, 0.0705], ["N", 0.8333, 0.6667, 0.0705], ["N", 0.8333, 0.1667, 0.0705], ["Ga", 0.0, 0.5, 0.1131], ["Ga", 0.1667, 0.8333, 0.1131], ["Ga", 0.0, 0.0, 0.1131], ["Ga", 0.1667, 0.3333, 0.1131], ["Ga", 0.3333, 0.6667, 0.1131], ["Ga", 0.3333, 0.1667, 0.1131], ["Ga", 0.5, 0.5, 0.1131], ["Ga", 0.6667, 0.8333, 0.1131], ["Ga", 0.5, 0.0, 0.1131], ["Ga", 0.6667, 0.3333, 0.1131], ["Ga", 0.8333, 0.6667, 0.1131], ["Ga", 0.8333, 0.1667, 0.1131], ["N", 0.1667, 0.6667, 0.127], ["N", 0.3333, 1.0, 0.127], ["N", 0.1667, 0.1667, 0.127], ["N", 0.3333, 0.5, 0.127], ["N", 0.5, 0.8333, 0.127], ["N", 0.5, 0.3333, 0.127], ["N", 0.6667, 0.6667, 0.127], ["N", 0.8333, 1.0, 0.127], ["N", 0.6667, 0.1667, 0.127], ["N", 0.8333, 0.5, 0.127], ["N", 0.0, 0.8333, 0.127], ["N", 1.0, 0.3333, 0.127], ["Ga", 0.1667, 0.6667, 0.1696], ["Ga", 0.3333, 1.0, 0.1696], ["Ga", 0.1667, 0.1667, 0.1696], ["Ga", 0.3333, 0.5, 0.1696], ["Ga", 0.5, 0.8333, 0.1696], ["Ga", 0.5, 0.3333, 0.1696], ["Ga", 0.6667, 0.6667, 0.1696], ["Ga", 0.8333, 1.0, 0.1696], ["Ga", 0.6667, 0.1667, 0.1696], ["Ga", 0.8333, 0.5, 0.1696], ["Ga", 0.0, 0.8333, 0.1696], ["Ga", 1.0, 0.3333, 0.1696], ["N", 0.0, 0.5, 0.1836], ["N", 0.1667, 0.8333, 0.1836], ["N", 0.0, 0.0, 0.1836], ["N", 0.1667, 0.3333, 0.1836], ["N", 0.3333, 0.6667, 0.1836], ["N", 0.3333, 0.1667, 0.1836], ["N", 0.5, 0.5, 0.1836], ["N", 0.6667, 0.8333, 0.1836], ["N", 0.5, 0.0, 0.1836], ["N", 0.6667, 0.3333, 0.1836], ["N", 0.8333, 0.6667, 0.1836], ["N", 0.8333, 0.1667, 0.1836], ["Ga", 0.0, 0.5, 0.2262], ["Ga", 0.1667, 0.8333, 0.2262], ["Ga", 0.0, 0.0, 0.2262], ["Ga", 0.1667, 0.3333, 0.2262], ["Ga", 0.3333, 0.6667, 0.2262], ["Ga", 0.3333, 0.1667, 0.2262], ["Ga", 0.5, 0.5, 0.2262], ["Ga", 0.6667, 0.8333, 0.2262], ["Ga", 0.5, 0.0, 0.2262], ["Ga", 0.6667, 0.3333, 0.2262], ["Ga", 0.8333, 0.6667, 0.2262], ["Ga", 0.8333, 0.1667, 0.2262], ["N", 0.1667, 0.6667, 0.2401], ["N", 0.3333, 1.0, 0.2401], ["N", 0.1667, 0.1667, 0.2401], ["N", 0.3333, 0.5, 0.2401], ["N", 0.5, 0.8333, 0.2401], ["N", 0.5, 0.3333, 0.2401], ["N", 0.6667, 0.6667, 0.2401], ["N", 0.8333, 1.0, 0.2401], ["N", 0.6667, 0.1667, 0.2401], ["N", 0.8333, 0.5, 0.2401], ["N", 0.0, 0.8333, 0.2401], ["N", 1.0, 0.3333, 0.2401], ["H", 0.3333, 1.0, 0.2623], ["H", 0.1667, 0.1667, 0.2623], ["H", 0.3333, 0.5, 0.2623], ["H", 0.5, 0.8333, 0.2623], ["H", 0.6667, 0.6667, 0.2623], ["H", 0.6667, 0.1667, 0.2623], ["H", 0.8333, 0.5, 0.2623], ["H", 0.0, 0.8333, 0.2623], ["H", 1.0, 0.3333, 0.2623], ["O", 0.1655, 0.4764, 0.7394], ["Ta", 0.5061, 0.8119, 0.7745], ["O", 0.8514, 0.7144, 0.6494], ["Ta", 0.4719, 0.1306, 0.6737], ["O", 0.3937, 0.4935, 0.7043], ["La", 0.1683, 0.4564, 0.6846], ["O", 0.446, 0.6509, 0.9042], ["O", 0.533, 0.5017, 0.6516], ["O", 0.3588, 0.1198, 0.9071], ["O", 0.1022, 0.5629, 0.7865], ["O", 0.3356, 0.0187, 0.6994], ["O", 0.8116, 0.6287, 0.7878], ["Ta", 0.6967, 0.4522, 0.8093], ["O", 0.9694, 0.4722, 0.9605], ["O", 0.6117, 0.5053, 0.7356], ["O", 0.0128, 0.6537, 0.7363], ["Ta", 0.3655, 0.5228, 0.9382], ["Ta", 0.8074, 0.3808, 0.6715], ["O", 0.321, 0.3746, 0.9125], ["O", 0.0731, 0.3983, 0.8374], ["O", 0.3304, 0.8041, 0.7656], ["O", 0.2512, 0.19, 0.7417], ["O", 0.602, 0.539, 0.8343], ["O", 0.5463, 0.8007, 0.7366], ["O", 0.7657, 0.5044, 0.6903], ["O", 0.9217, 0.3766, 0.7027], ["O", 0.1977, 0.3632, 0.9601], ["O", 0.2231, 0.9344, 0.8498], ["La", 0.8877, 0.3996, 0.8672], ["O", 0.4066, 0.6274, 0.7892], ["O", 0.9027, 0.1127, 0.7981], ["O", 0.9644, 0.8762, 0.7009], ["O", 0.9775, 0.5113, 0.6509], ["O", 0.5866, 0.9614, 0.803], ["La", 0.3804, 0.4364, 0.7576], ["O", 0.8463, 0.6701, 0.9596], ["O", 0.3454, 0.1604, 0.9609], ["O", 0.1797, 0.8607, 0.9635], ["O", 0.4968, 0.9942, 0.6517], ["O", 0.7714, 0.3599, 0.783], ["La", 0.6153, 0.2813, 0.7439], ["Ta", 0.823, 0.8449, 0.6708], ["O", 0.5318, 0.3675, 0.7853], ["O", 0.8437, 0.179, 0.9607], ["O", 0.9834, 0.9998, 0.9581], ["O", 0.4891, 0.2971, 0.6972], ["Ta", 0.55, 0.6202, 0.8629], ["O", 0.6308, 0.5752, 0.8941], ["Ta", 0.2271, 0.5375, 0.8165], ["Ta", 0.6894, 0.0382, 0.8828], ["Ta", 0.1734, 0.6505, 0.7462], ["O", 0.6983, 0.8201, 0.7851], ["O", 0.8691, 0.5486, 0.835], ["Ta", 0.5597, 0.496, 0.6918], ["O", 0.6328, 0.8047, 0.9617], ["O", 0.5055, 0.5043, 0.9584], ["O", 0.6908, 0.1832, 0.9035], ["La", 0.3079, 0.73, 0.8784], ["O", 0.6797, 0.7011, 0.6969], ["O", 0.3595, 0.5531, 0.8481], ["O", 0.2566, 0.8685, 0.9104], ["O", 0.6433, 0.3019, 0.647], ["La", 0.098, 0.1855, 0.8312], ["O", 0.636, 0.2928, 0.8372], ["O", 0.9221, 0.9214, 0.8281], ["O", 0.4847, 0.9941, 0.96], ["O", 0.2486, 0.7121, 0.8285], ["O", 0.4284, 0.0815, 0.7701], ["La", 0.5478, 0.3584, 0.9214], ["O", 0.5051, 0.957, 0.8678], ["La", 0.493, 0.8009, 0.6849], ["O", 0.0227, 0.2035, 0.7061], ["O", 0.182, 0.3064, 0.6525], ["La", 0.767, 0.7895, 0.9306], ["La", 0.957, 0.3139, 0.7709], ["O", 0.0147, 0.8616, 0.9016], ["Ta", 0.8341, 0.3176, 0.9377], ["O", 0.2542, 0.1296, 0.806], ["La", 0.168, 0.1204, 0.6844], ["Ta", 0.337, 0.999, 0.9436], ["Ta", 0.8368, 0.1573, 0.7013], ["La", 0.0358, 0.7464, 0.8158], ["O", 0.8435, 0.2135, 0.6558], ["O", 0.6583, 0.1941, 0.6948], ["O", 0.0934, 0.8886, 0.7702], ["Ta", 0.2517, 0.0653, 0.769], ["O", 0.1661, 0.8713, 0.6489], ["O", 0.2466, 0.7012, 0.707], ["O", 0.6496, 0.8118, 0.8525], ["O", 0.0761, 0.6056, 0.8847], ["O", 0.3239, 0.6493, 0.6523], ["O", 0.7919, 0.9863, 0.9056], ["La", 0.8143, 0.7294, 0.7457], ["Ta", 0.7739, 0.9436, 0.8173], ["O", 0.3062, 0.6399, 0.9578], ["O", 0.9734, 0.0045, 0.6501], ["La", 0.0207, 0.6704, 0.9286], ["O", 0.7584, 0.967, 0.6939], ["O", 0.1975, 0.3676, 0.7935], ["Ta", 0.1866, 0.9869, 0.8856], ["O", 0.6668, 0.3086, 0.9592], ["O", 0.1415, 0.1268, 0.8776], ["O", 0.8004, 0.1067, 0.8495], ["O", 0.9645, 0.3167, 0.91], ["La", 0.472, 0.0771, 0.825], ["O", 0.7793, 0.1587, 0.7398], ["La", 0.0622, 0.1827, 0.9266], ["O", 0.8072, 0.4509, 0.9123], ["O", 0.3517, 0.1627, 0.6488], ["O", 0.6643, 0.8262, 0.6478], ["La", 0.0598, 0.7301, 0.6834]]}, "definitions": "The barrier for holes is the channel's valence edge less the insulator's, and that for electrons is the insulator's conduction edge less the channel's. By our own rule, the glass's valence edge passes over one filled level for every 20 anions, which in oxides usually puts it 0.2 to 0.7 eV under the highest, and with nitrogen can put it further. Its conduction edge passes over up to as many empty levels that are spread over fewer than ten atoms.", "run_times": ["r²SCAN and HSE06 on the channel's crystal (4 atoms): 11 s on 16 vCPUs (Intel Xeon).", "melt, quench and vibrations of the glass with PET-MAD, 6 runs (96 atoms): 707 to 2,110 s each on 4 vCPUs (AMD EPYC, Intel Xeon).", "r²SCAN relaxation of the glass in the DFT code, 6 runs (96 atoms): 249 to 568 s each on 16 vCPUs (AMD EPYC).", "levels of the glass in the DFT code, once with HSE06 and twice with dielectric-dependent PBE0, 6 runs (96 atoms): 239 to 573 s each on 16 vCPUs (AMD EPYC, Intel Xeon).", "melt and quench of the insulator on the channel with PET-MAD, 10 runs (279 atoms): 656 to 1,798 s each on 16 vCPUs (AMD EPYC, Intel Xeon).", "r²SCAN relaxation of the stack in the DFT code, 10 runs (369 atoms): 472 to 1,297 s each on 16 vCPUs (AMD EPYC, Intel Xeon)."]}